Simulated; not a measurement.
{"property": "core-level binding energies and their shifts (XPS)", "surface": "hydroxylated monoclinic HfO₂(001), with 7.6 bridging OH per nm²", "species": "Hf(NMe2)4 (tetrakis(dimethylamido)hafnium), after a reaction on the surface. It has become C8H25HfN4 (with H from the slab, bonded to the surface's Hf and O). Within the slab 1 O–H bond opened.", "structure_from": "r²SCAN+rVV10 in our DFT code relaxed it, after a search with a learned potential. That search was for the whole adsorbate and met this product on the way, so other products may lie lower, and the barrier to it wasn't calculated. In that functional it lies at -2.95 eV from the clean slab and the free adsorbate.", "series": ["Core levels of the products of the adsorption of compounds of Hf on hydroxylated monoclinic HfO₂(001), with 7.6 bridging OH per nm², changing the ligands", "Core levels of the products of the adsorption of the compounds M(NMe2)4 on hydroxylated monoclinic HfO₂(001), with 7.6 bridging OH per nm², changing the central atom M", "Core levels of the products of the adsorption of Hf(NMe2)4 on hydroxylated HfO₂, changing its form and face", "Core levels of the products of the adsorption of Hf(NMe2)4 on monoclinic HfO₂(001), changing how the surface is ended"], "slab": "The slab was cut from the bulk crystal, with 4 trilayers, of which the lowest is held. Water was split on it, at places that were sought with the learned potential PET-MAD and ranked in r²SCAN+rVV10. Its back has the same ending, which is held too. Here its cell has 40 H, 72 O, 33 Hf, 8 C and 4 N in all, on 1.06 nm², which makes 0.95 of the added species per nm².", "definition": "A binding energy is the energy that takes one electron out of that atom's core shell, with the other electrons relaxed and the nuclei held, as in the main line of an X-ray photoelectron spectrum (XPS). It counts from the clean face's vacuum level, with the substrate's own lines held where they are on the clean face, as spectra are aligned in practice. A measured spectrum counts from the sample's Fermi level, and so lies several eV lower, so it's the distances between the lines here, the substrate's included, that compare with one. A shift is this line less the other, so that a positive one is a higher binding energy. Its initial-state part is the change in the depth of the shell's Kohn–Sham level without a hole, and its final-state part is the rest, which is negative where the hole is better screened. Satellites, multiplets and vibrations are left out.", "method": "Plane-wave PAW DFT in VASP 6.6.1, in r²SCAN, HSE06 and PBEsol, all on that one structure, with a cutoff of 450 eV, real-space projectors, Gaussian smearing of 0.05 eV, the Γ point, and the Coulomb kernel cut off across the vacuum. The PAW files are H, O, Hf_sv_GW, C and N_GW. Each energy is the difference of two self-consistent total energies, with and without the hole (ΔSCF). The hole is spherical and has no spin, and the rest of the core is frozen. The runs have no spin. The electron leaves the slab. Our own classical correction turns the thin slab, with a hole in every cell, into a thick solid with one hole. It treats the hole as a charge in a layered dielectric (after Komsa and Pasquarello, Phys. Rev. Lett. 110, 095505, 2013), whose permittivity is the slab's own answer to a field in r²SCAN. With a hole the bands' fillings are held, with few or no empty bands, so VASP's warnings of too few bands and of their order are expected. The energy is minimised until a step gains under 3 meV, or for at most 16 steps (twice, if those still gain over 30), in PBEsol from the ground state's orbitals, and then in each other functional from the last one's. That aims at the state which grows out of the ground state, though where the hole pulls an empty level down, electrons can drift into it. Charges are Bader's, from critic2, and count the hole's own. They're only a rough guide to a shift, since a hole makes its atom's basin swell, and the border between two atoms of one element moves easily. So a species' gain of Bader electrons overstates what the hole draws from the slab, most of all where its atom is bonded to the surface. A bond here is a distance within about 0.4 Å of the sum of two covalent radii.", "scale": "The calculation gives only differences, so each functional is made to match one measured line of each element, which no shift depends on: Hf 4f7/2 at 14.2 eV from the Fermi level in hafnium (as given by the X-Ray Data Booklet), with HSE06 made to match r²SCAN on HfCl4 gas instead; N 1s at 405.52 eV in NH3 gas (as given by Jana and Herbert, 2023); C 1s at 290.84 eV in CH4 gas (as given by Wang and Chong, 2025); O 1s at 539.9 eV in H2O gas (as given by Ozaki et al., 2016). ", "known_errors": "Our lab check was on OH, water and small molecules on oxides, half of them on TiO₂. r²SCAN missed 14 measured shifts between two lines of one element in one sample by 0.30 eV on average, or 11% of their mean size (HSE06 by 0.31 eV and PBEsol by 0.29 eV), and by 1.1 at most, and had the right sign in 14 of the 14 of 0.2 eV or more. It missed 4 distances between lines of unlike elements by 0.34 eV on average, or 0.16% (HSE06 by 0.26 eV and PBEsol by 0.53 eV), and by 0.5 at most. That met our own marks. It had no case like this one, with such a species on this sort of substrate, so these values' errors may be larger. A transition metal's own line in a compound is less sure: r²SCAN missed 6 measured shifts of Ti, Cr, Fe and Co between gases by 0.45 eV on average, or 18% (HSE06 by 0.30 eV). The scale of Hf is set in a metallic crystal, and carries over to other materials less well. On such scales r²SCAN's binding energies of gases were off from measurements by -0.1 to +0.1 eV for Sn, -1.2 to -0.3 eV for Ti, -1.1 to -0.3 eV for Cr, +0.3 to +0.4 eV for Fe and +0.2 to +0.9 eV for Co (at most 0.3%), and no other element was tested. A distance between such a line and another element's has that error too, and shifts between like compounds should be surer. On the molecules by which we chose the PAW files, r²SCAN's shifts differed on average from those of all-electron PySCF, whose whole core relaxes, by 0.04 eV for Hf (2%; 3 molecules; 0.25 eV in the final-state part alone), 0.04 eV for N (1%; 8 molecules; 0.02 eV in the final-state part alone), 0.05 eV for C (1%; 10 molecules; 0.03 eV in the final-state part alone) and 0.03 eV for O (2%; 8 molecules; 0.05 eV in the final-state part alone). In tests on a few insulators and semiconductors, a line moved by 0.03 eV on average and 0.16 at most with the holes twice as far apart, at the same coverage (21 holes, in PBEsol); by 0.03 eV on average and 0.10 at most with a thicker slab (9 holes, in PBEsol); by 0.01 eV on average and 0.08 at most with a finer k-mesh (15 holes, in PBEsol); by 0.03 eV on average and 0.13 at most with a cutoff of 600 eV and exact projectors (9 holes, in r²SCAN). Between our thin slabs of one compound, the distance of the substrate's own lines from each other varies by up to about 0.4 eV (0.7 in SrTiO₃). No shift of a surface species from a free molecule was checked against measurements, and such a one also has the error of the face's vacuum level. The lines are for this coverage, and include the field of the species in the other cells. In three PBEsol tests outside metals, a quarter of the coverage moved a line by 0.14 to 0.37 eV, or 14 to 27% of the species' change to the vacuum level. A line also depends on its structure: bonds 0.02 Å shorter moved one molecule's Hf 4f by 0.22 eV.", "substrate": {"about": "Its own lines are of a hole on one atom near the clean slab's middle, which is only 5 Å under its outermost atoms, moved by their initial-state shifts to the mean of that element's atoms there.", "binding_energy_eV": {"Hf 4f7/2": {"r²SCAN": 21.39, "HSE06": 21.39, "PBEsol": 21.0}, "O 1s": {"r²SCAN": 535.3, "HSE06": 535.31, "PBEsol": 535.4}}, "standard_deviation_of_those_atoms'_levels_in_r²SCAN_eV": {"Hf": 0.03, "O": 0.16}, "electronic_permittivity_in_the_slab's_middle_in_r²SCAN": 4.3, "change_of_the_vacuum_level_from_the_clean_face's_in_r²SCAN_eV": -0.91}, "lines": [{"line": "Hf 4f7/2", "atom": "Hf1", "which_is": "Hf in C8H25HfN4, bonded to 4 N, and to 2 O of the surface", "atoms_like_it_with_itself": 1, "bond_lengths_ang": {"N": [2.07, 2.09, 2.2, 2.35], "surface O": [2.14, 2.32]}, "height_over_the_clean_face's_outermost_heavy_atom_ang": 1.8, "binding_energy_eV": {"r²SCAN": 21.1, "HSE06": 21.13, "PBEsol": 20.72}, "shifts": [{"from": "the substrate's own line", "eV": {"r²SCAN": -0.3, "HSE06": -0.26, "PBEsol": -0.29}, "initial-state_part_in_r²SCAN_eV": -0.3, "final-state_part_in_r²SCAN_eV": 0.0}, {"from": "free Hf(NMe2)4's Hf bonded to 4 N", "eV": {"r²SCAN": 0.9, "HSE06": 0.94, "PBEsol": 0.8}, "initial-state_part_in_r²SCAN_eV": 1.82, "final-state_part_in_r²SCAN_eV": -0.92}], "in_r²SCAN": {"bader_charge_without_and_with_the_hole_e": [2.5, 2.52], "species'_gain_of_bader_electrons_with_the_hole": 0.25, "correction_for_the_hole's_images_already_included_eV": 3.62}}, {"line": "N 1s", "atom": "N2", "which_is": "N in C8H25HfN4, bonded to 2 C and Hf, and to Hf of the surface", "atoms_like_it_with_itself": 1, "bond_lengths_ang": {"C": [1.47, 1.47], "Hf": [2.2], "surface Hf": [2.4]}, "height_over_the_clean_face's_outermost_heavy_atom_ang": 1.2, "binding_energy_eV": {"r²SCAN": 402.88, "HSE06": 402.99, "PBEsol": 403.01}, "shifts": [{"from": "free Hf(NMe2)4's N bonded to 2 C and Hf", "eV": {"r²SCAN": -0.08, "HSE06": -0.01, "PBEsol": -0.12}, "initial-state_part_in_r²SCAN_eV": 1.01, "final-state_part_in_r²SCAN_eV": -1.09}], "in_r²SCAN": {"bader_charge_without_and_with_the_hole_e": [-1.31, -1.21], "species'_gain_of_bader_electrons_with_the_hole": 0.19, "correction_for_the_hole's_images_already_included_eV": 3.51}}, {"line": "C 1s", "atom": "C3", "which_is": "C in C8H25HfN4, bonded to 3 H and N", "atoms_like_it_with_itself": 2, "bond_lengths_ang": {"H": [1.08, 1.1, 1.1], "N": [1.47]}, "height_over_the_clean_face's_outermost_heavy_atom_ang": 1.5, "binding_energy_eV": {"r²SCAN": 290.01, "HSE06": 290.07, "PBEsol": 289.93}, "shifts": [{"from": "free Hf(NMe2)4's C bonded to 3 H and N (the mean of 8 such atoms, at 290.92 eV in r²SCAN, which lie from 290.85 to 290.98)", "eV": {"r²SCAN": -0.91, "HSE06": -0.87, "PBEsol": -0.96}, "initial-state_part_in_r²SCAN_eV": 0.35, "final-state_part_in_r²SCAN_eV": -1.26}], "in_r²SCAN": {"bader_charge_without_and_with_the_hole_e": [0.37, -0.82], "species'_gain_of_bader_electrons_with_the_hole": 0.14, "correction_for_the_hole's_images_already_included_eV": 3.51}}, {"line": "C 1s", "atom": "C4", "which_is": "C in C8H25HfN4, bonded to 3 H and N", "atoms_like_it_with_itself": 6, "bond_lengths_ang": {"H": [1.09, 1.1, 1.1], "N": [1.45]}, "height_over_the_clean_face's_outermost_heavy_atom_ang": 3.9, "binding_energy_eV": {"r²SCAN": 291.04, "HSE06": 291.08, "PBEsol": 290.97}, "shifts": [{"from": "free Hf(NMe2)4's C bonded to 3 H and N (the mean of 8 such atoms, at 290.92 eV in r²SCAN, which lie from 290.85 to 290.98)", "eV": {"r²SCAN": 0.12, "HSE06": 0.14, "PBEsol": 0.08}, "initial-state_part_in_r²SCAN_eV": 1.03, "final-state_part_in_r²SCAN_eV": -0.91}], "in_r²SCAN": {"bader_charge_without_and_with_the_hole_e": [0.4, -0.74], "species'_gain_of_bader_electrons_with_the_hole": 0.14, "range_of_the_like_atoms'_initial-state_shifts_from_this_one_eV": [-0.25, 0.15], "correction_for_the_hole's_images_already_included_eV": 3.8}}, {"line": "N 1s", "atom": "N5", "which_is": "N in C8H25HfN4, bonded to H, 2 C and Hf", "atoms_like_it_with_itself": 1, "bond_lengths_ang": {"H": [1.04], "C": [1.47, 1.47], "Hf": [2.35]}, "hydrogen_bonds": ["donated to O, 1.67 Å from the H"], "height_over_the_clean_face's_outermost_heavy_atom_ang": 1.9, "binding_energy_eV": {"r²SCAN": 404.69, "HSE06": 404.82, "PBEsol": 404.71}, "shifts": [{"from": "free Hf(NMe2)4's N bonded to 2 C and Hf", "eV": {"r²SCAN": 1.74, "HSE06": 1.81, "PBEsol": 1.58}, "initial-state_part_in_r²SCAN_eV": 2.28, "final-state_part_in_r²SCAN_eV": -0.54}], "in_r²SCAN": {"bader_charge_without_and_with_the_hole_e": [-1.27, -1.25], "species'_gain_of_bader_electrons_with_the_hole": 0.15, "correction_for_the_hole's_images_already_included_eV": 3.57}}, {"line": "N 1s", "atom": "N6", "which_is": "N in C8H25HfN4, bonded to 2 C and Hf", "atoms_like_it_with_itself": 2, "bond_lengths_ang": {"C": [1.45, 1.45], "Hf": [2.09]}, "height_over_the_clean_face's_outermost_heavy_atom_ang": 3.5, "binding_energy_eV": {"r²SCAN": 402.8, "HSE06": 402.84, "PBEsol": 402.95}, "shifts": [{"from": "free Hf(NMe2)4's N bonded to 2 C and Hf", "eV": {"r²SCAN": -0.16, "HSE06": -0.16, "PBEsol": -0.18}, "initial-state_part_in_r²SCAN_eV": 0.76, "final-state_part_in_r²SCAN_eV": -0.92}], "in_r²SCAN": {"bader_charge_without_and_with_the_hole_e": [-1.26, -1.19], "species'_gain_of_bader_electrons_with_the_hole": 0.17, "range_of_the_like_atoms'_initial-state_shifts_from_this_one_eV": [0.0, 0.33], "correction_for_the_hole's_images_already_included_eV": 3.77}}, {"line": "Hf 4f7/2", "atom": "Hf7", "which_is": "surface Hf bonded to 6 O, and to N of the species", "atoms_like_it_with_itself": 1, "bond_lengths_ang": {"O": [2.03, 2.08, 2.12, 2.12, 2.23, 2.25], "species N": [2.4]}, "height_over_the_clean_face's_outermost_heavy_atom_ang": -1.0, "binding_energy_eV": {"r²SCAN": 21.45, "HSE06": 21.47, "PBEsol": 21.03}, "shifts": [{"from": "the substrate's own line", "eV": {"r²SCAN": 0.05, "HSE06": 0.08, "PBEsol": 0.03}, "initial-state_part_in_r²SCAN_eV": 0.04, "final-state_part_in_r²SCAN_eV": 0.01}], "in_r²SCAN": {"bader_charge_without_and_with_the_hole_e": [2.62, 2.74], "correction_for_the_hole's_images_already_included_eV": 3.3}}, {"line": "O 1s", "atom": "O8", "which_is": "surface O bonded to 2 Hf, and to Hf of the species", "atoms_like_it_with_itself": 1, "bond_lengths_ang": {"Hf": [2.08, 2.09], "species Hf": [2.14]}, "height_over_the_clean_face's_outermost_heavy_atom_ang": -0.1, "binding_energy_eV": {"r²SCAN": 535.08, "HSE06": 535.1, "PBEsol": 535.17}, "shifts": [{"from": "the substrate's own line", "eV": {"r²SCAN": -0.22, "HSE06": -0.21, "PBEsol": -0.23}, "initial-state_part_in_r²SCAN_eV": -0.22, "final-state_part_in_r²SCAN_eV": 0.0}], "in_r²SCAN": {"bader_charge_without_and_with_the_hole_e": [-1.3, -0.79], "correction_for_the_hole's_images_already_included_eV": 3.37}}, {"line": "O 1s", "atom": "O9", "which_is": "surface O bonded to 2 Hf", "atoms_like_it_with_itself": 1, "bond_lengths_ang": {"Hf": [1.98, 2.02]}, "hydrogen_bonds": ["accepted from N, 1.67 Å from the H"], "height_over_the_clean_face's_outermost_heavy_atom_ang": -0.8, "binding_energy_eV": {"r²SCAN": 534.41, "HSE06": 534.38, "PBEsol": 534.54}, "shifts": [{"from": "the substrate's own line", "eV": {"r²SCAN": -0.9, "HSE06": -0.93, "PBEsol": -0.86}, "initial-state_part_in_r²SCAN_eV": -0.87, "final-state_part_in_r²SCAN_eV": -0.03}], "in_r²SCAN": {"bader_charge_without_and_with_the_hole_e": [-1.27, -0.77], "correction_for_the_hole's_images_already_included_eV": 3.28}}, {"line": "O 1s", "atom": "O10", "which_is": "surface O bonded to H and 2 Hf, and to Hf of the species", "atoms_like_it_with_itself": 1, "bond_lengths_ang": {"H": [0.97], "Hf": [2.23, 2.41], "species Hf": [2.32]}, "height_over_the_clean_face's_outermost_heavy_atom_ang": 0.3, "binding_energy_eV": {"r²SCAN": 536.86, "HSE06": 536.87, "PBEsol": 536.82}, "shifts": [{"from": "the substrate's own line", "eV": {"r²SCAN": 1.55, "HSE06": 1.56, "PBEsol": 1.41}, "initial-state_part_in_r²SCAN_eV": 0.75, "final-state_part_in_r²SCAN_eV": 0.8}], "in_r²SCAN": {"bader_charge_without_and_with_the_hole_e": [-1.34, -0.94], "correction_for_the_hole's_images_already_included_eV": 3.4}}], "agreement_of_the_functionals": {"shifts_whose_sign_they_agree_on": 8, "shifts_whose_sign_they_disagree_on": 0, "other_shifts_within_0.1_eV_of_zero_in_one_or_more": 3, "their_mean_span": "0.09 eV, or 14% of the shifts' mean size"}, "clean_face's_top_atoms'_binding_energies_in_r²SCAN_eV": ["O bonded to H and 2 Hf, 0.0 Å deep: 536.45", "Hf bonded to 6 O, 1.2 Å deep: 21.38", "Hf bonded to 7 O, 1.5 Å deep: 21.54", "O bonded to 2 Hf, 0.3 Å deep: 534.67", "O bonded to 3 Hf, 1.7 Å deep: 535.20", "O bonded to 4 Hf, 2.8 Å deep: 535.68", "O bonded to H and 2 Hf, 0.7 Å deep: 536.60"], "structure": {"about": "In Å, with z along the outward normal. The atoms with lines are numbered, and the rest of the species and the slab's nearest atoms follow.", "cell_ang": [[10.179, 0.0, 0.0], [0.0, 10.368, 0.0], [0.0, 0.0, 27.0]], "atoms": ["Hf1 0.00 0.00 0.00", "N2 2.09 0.23 -0.64", "C3 2.57 1.58 -0.33", "C4 0.09 2.37 2.02", "N5 -2.05 -1.14 0.05", "N6 0.44 -1.11 1.71", "Hf7 1.36 -0.20 -2.89", "O8 -0.21 0.81 -1.97", "O9 -2.08 -1.38 -2.63", "O10 0.38 -1.69 -1.54", "H -2.21 -1.21 -0.98", "C 3.04 -0.69 0.00", "H 2.46 1.82 0.74", "H 3.64 1.66 -0.55", "H 2.05 2.33 -0.92", "H 4.06 -0.49 -0.33", "H 2.82 -1.73 -0.24", "H 3.02 -0.58 1.10", "C -1.98 -2.54 0.52", "C -3.17 -0.45 0.70", "H -2.93 -3.06 0.33", "H -1.18 -3.06 0.00", "H -1.78 -2.56 1.59", "H -3.41 0.47 0.17", "H -2.90 -0.20 1.73", "H -4.07 -1.07 0.71", "C 1.09 -2.40 1.83", "C -0.12 -0.76 3.00", "H 1.40 -2.79 0.86", "H 0.42 -3.15 2.28", "H 1.99 -2.36 2.47", "H -0.71 0.15 2.94", "H -0.78 -1.56 3.39", "H 0.66 -0.61 3.76", "N -0.56 1.79 0.87", "C -1.69 2.60 0.47", "H 0.92 1.74 2.37", "H 0.51 3.37 1.79", "H -0.60 2.50 2.86", "H -2.12 2.25 -0.47", "H -2.49 2.60 1.23", "H -1.41 3.66 0.31", "H 0.83 -2.50 -1.29", "H 3.76 -0.70 -2.23", "H 0.30 3.21 -0.98", "Hf -0.87 -2.80 -3.29", "Hf -3.74 -0.32 -3.11", "O 2.54 1.31 -3.54", "Hf -0.79 2.28 -3.33", "O 0.74 -1.70 -4.25", "O 3.18 -1.28 -2.76", "O 0.44 3.38 -1.91", "H 6.12 2.67 -1.46", "O 0.26 0.81 -4.56", "H -4.12 -2.55 -1.53", "O -5.07 0.80 -2.14", "O -4.66 -1.84 -1.87", "O 3.14 3.96 -2.59", "H -1.36 4.56 -2.13", "O 0.01 -4.23 -2.08", "O -1.99 3.92 -2.51", "O -1.54 -2.20 -5.26", "O -2.52 -3.98 -3.64", "O 5.55 3.36 -1.84", "O -2.55 1.30 -3.59", "Hf 4.34 2.26 -3.30"]}, "run_times": ["the ground state of a slab in VASP, in PBEsol and then r²SCAN and then HSE06, with its answer to a field (157 atoms): 2,472 s on 16 vCPUs (AMD EPYC).", "a core hole of a slab in VASP, in PBEsol and then r²SCAN and then HSE06, 10 runs (157 atoms): 1,476 to 2,929 s each on 16 vCPUs (AMD EPYC, Intel Xeon)."]}